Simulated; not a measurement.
{"formula": "La8InBi5", "space_group": "I-4", "property": "magnetic ground state among collinear orders", "method": {"name": "r²SCAN+rVV10", "program": "dft", "known_error": "On metals with no moment on V to Ni or in an f shell in our tests, it told rightly whether a magnet has a net moment or is an antiferromagnet in 4 of 7, gave moments to 7 of 18 that have no magnetic order, and made weak magnets' moments several times too large. Its competing phases and elements may have used any of our builds. Put on one zero, their energies agreed within 0.13 meV per atom in nine of ten, but about one magnetic run in fifty ended in another state."}, "notes": ["The moments are spins alone, and a site's is that within a sphere whose radius is about 0.4 of its atom's shortest bond.", "A label such as La1 counts that element's sites, in the structure's order.", "The values with spin–orbit coupling rest on a further run, with no atom moved and the spins started along c. All the others leave it out.", "The polarisation is averaged over about 0.1 eV."], "caution": "Some of these results are doubtful; see the notes after them.", "values": {"magnetic_order": "ferromagnetic", "kind_of_order_is_decided_in_this_method": true, "net_moment_μB_per_formula_unit": 3.63, "magnetisation_T": 0.089, "site_moments_μB": {"La1": 0.19, "La2": 0.21, "In": -0.06}, "spin_polarisation_at_fermi_level_percent": 51, "with_spin_orbit": {"sizes_of_spin_moments_μB": {"La": 0.2}, "net_spin_moment_μB_per_formula_unit": 3.62}, "without_it_on_the_same_k_points": {"sizes_of_spin_moments_μB": {"La": 0.19}, "net_spin_moment_μB_per_formula_unit": 3.5}, "list_of_orders": [{"order": "parallel spins", "energy_meV_per_magnetic_atom": 0}, {"order": "no moments", "energy_meV_per_magnetic_atom": 7.5}]}, "structure": {"cell": {"a": 9.833, "c": 9.887}, "sites": [["La", "8g", 0.0698, 0.3168, 0.9462], ["La", "8g", 0.0706, 0.1779, 0.3015], ["In", "2a", 0, 0, 0], ["Bi", "2c", 0, 0.5, 0.25], ["Bi", "8g", 0.1236, 0.25, 0.6238]], "relaxed_in": "r²SCAN+rVV10", "starting_structure": "a calculated one from the Alexandria database"}, "ground_state": {"method": "r²SCAN+rVV10", "program": "dft", "energy_above_hull_meV_per_atom": 20}, "notes_on_the_results": {"notes": ["By their coarse meshes of k-points, the list's energies can be several meV off.", "DFT often gives a metal weak moments that the real one lacks, so this one's may not be real.", "This is the lowest state found from ten collinear starts. The list's distances and energies, per La, are from rougher runs with fewer k-points, on the structure relaxed from parallel spins. With the two compared states relaxed and with the full k-points, the best other state lies 5.8 meV per La higher.", "It isn't a half-metal: the minority spin has a gap of 0.07 eV, but the Fermi level lies 0.20 eV above it."]}}